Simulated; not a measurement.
{"formula": "N3H13S2O8", "space_group": "C2/c", "property": "orbital make-up of the electronic states", "method": {"name": "r²SCAN+rVV10, with Löwdin's projections of the states", "program": "our DFT code", "known_error": "In our tests on 61 crystals, our DFT code and VASP agreed within 0.05 eV on a centre and 1 point on a share nine times in ten, but another choice of orbitals often changes a share by 10 to 60% of itself, and typically moves a centre by 0.1 eV, or by 0.3 for an early metal's d and 0.7 for a metal's p."}, "notes": ["Our DFT code projects the states on free atoms' orbitals, made orthogonal by Löwdin's method, and our own script averages over energy, so counts and shares are approximate.", "A shell's centre is the mean energy of the middle 80% of its filled states, over all its element's atoms, and its marks are the means around their 10% and 90% points. Its count includes its share of the bonds, so a formally empty shell has one too.", "What a shell has below the lowest energy that is counted, as in the 2s bands of N, O and F, is left out, so its count can be short.", "Energies are from the valence-band top, and states are counted down to −12 eV. A shell may have gaps between its marks, so its centre is a mean and needn't be a level. Weight in a distant band can pull a mark far out, and the centre too.", "The shares of the highest filled and the lowest empty state are means over any states that are degenerate with them. Those within 0.3 eV can differ, since a flatter band nearby can outweigh that state.", "The remaining notes are on the crystal's structure and ground state.", "In a crystal of molecules, the gap in r²SCAN+rVV10 was typically 35 to 45% narrower than by G₀W₀ in our tests."], "caution": "Some of these results are doubtful; see the notes after them.", "structure": {"cell": {"a": 15.307, "b": 5.698, "c": 9.961, "beta": 99.96}, "sites": [["N", "4e", 0, 0.2807, 0.25], ["N", "8f", 0.1937, 0.2928, 0.6468], ["H", "4a", 0, 0, 0], ["H", "8f", 0.0363, 0.3844, 0.324], ["H", "8f", 0.0445, 0.179, 0.2107], ["H", "8f", 0.1567, 0.3651, 0.561], ["H", "8f", 0.1875, 0.1126, 0.6422], ["H", "8f", 0.172, 0.3531, 0.7325], ["H", "8f", 0.2419, 0.1534, 0.3515], ["S", "8f", 0.1147, 0.2045, 0.9587], ["O", "8f", 0.0139, 0.1825, 0.9457], ["O", "8f", 0.1315, 0.4346, 0.8994], ["O", "8f", 0.1529, 0.1956, 0.1047], ["O", "8f", 0.1456, 0.0103, 0.8831]], "relaxed_in": "r²SCAN+rVV10", "starting_structure": "a calculated one from the Materials Project"}, "values": {"filled_shells": {"N 2p": {"electrons_per_atom": 4.2, "centre_eV": -6.66, "lower_mark_eV": -7.3, "upper_mark_eV": -4.6}, "H 1s": {"electrons_per_atom": 0.5, "centre_eV": -6.89, "lower_mark_eV": -8.0, "upper_mark_eV": -5.8}, "S 3p": {"electrons_per_atom": 1.2, "centre_eV": -5.67, "lower_mark_eV": -7.4, "upper_mark_eV": -3.7}, "O 2p": {"electrons_per_atom": 4.9, "centre_eV": -2.46, "lower_mark_eV": -6.6, "upper_mark_eV": -0.2}}, "shares_within_0.3_eV_of_the_valence_band_top_percent": {"O 2p": 98, "N 2p": 1, "the rest": 1}, "shares_within_0.3_eV_of_the_conduction_band_bottom_percent": {"H 1s": 48, "O 2p": 3, "the rest": 49}, "shares_of_the_highest_filled_state_percent": {"O 2p": 98, "N 2p": 1, "the rest": 1}, "shares_of_the_lowest_empty_state_percent": {"H 1s": 49, "O 2p": 2, "the rest": 49}}, "ground_state": {"method": "r²SCAN+rVV10", "program": "our DFT code", "energy_above_hull_meV_per_atom": 0, "magnetic_order": "none"}, "notes_on_the_results": {"notes": ["The rest of the states lies in shells that aren't named, such as most elements' outer s, or in no orbital, as between the atoms. At the conduction-band bottom it is so large that the named shells are a poor description."]}, "run_times": {"this_property": ["Our DFT code, r²SCAN+rVV10 single point with density of states (52 atoms, 75 k-points, 726-point k-mesh for the density of states): 58 s on 16 vCPUs (AMD EPYC)."]}}